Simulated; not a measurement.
{"formula": "LaRuF6", "space_group": "Fm-3m", "property": "infrared spectrum", "method": {"name": "r²SCAN, from the harmonic vibrations at Γ and the Born charges, with those charges from Berry phases, and with the electronic permittivity in HSE06", "program": "dft", "known_error": "In our tests of r²SCAN on 200 measured infrared and Raman lines of 41 crystals, half of the frequencies were within 1.6% and nine in ten within 7%, soft ones worst, but no intensity was compared with a measurement; none of those tests was on a magnet."}, "notes": ["In our tests HSE06's electronic permittivity was 5% below the measured one in MnO, and 7 to 25% below PBEsol+U's in four oxides.", "By symmetry, the optical modes are A1g + Eg + T2g, seen in Raman spectra alone; 3T1u, seen in infrared spectra alone; and T1g + T2u, seen in neither.", "Only a few kinds of bond are examined in naming a mode's motion, so it may also stretch others.", "The magnetic order has less symmetry than the atoms, and the modes are averaged over its domains, so any splitting that it causes is left out.", "The lines are at their harmonic, transverse frequencies, and a negative one is imaginary. Stability away from Γ wasn't calculated. Intensities are areas, averaged over directions and for a mole of the formula as it's written. A relative one has the largest as 100, and is null where symmetry forbids the line. Only the main shares of the kinetic energy are given.", "The remaining notes are on the crystal's structure and ground state.", "r²SCAN can choose the wrong magnetic order, or give one to a crystal that really has none."], "caution": "Some of these results are doubtful; see the notes after them.", "values": {"infrared_active_lines": 3, "strongest_line_cm-1": 483, "its_intensity_km_per_mol": 2861, "total_intensity_km_per_mol": 3337, "highest_polar_longitudinal_frequency_cm-1": 617, "lines": [{"frequency_cm-1": -21, "symmetry": "T1g", "relative_intensity": null, "raman_active": false, "kinetic_energy": "F 100%", "motion": "turns RuF₆ groups"}, {"frequency_cm-1": 166, "symmetry": "T1u", "relative_intensity": 14, "raman_active": false, "kinetic_energy": "La 49%, F 47%"}, {"frequency_cm-1": 181, "symmetry": "T2u", "relative_intensity": null, "raman_active": false, "kinetic_energy": "F 100%", "motion": "bends RuF₆ groups"}, {"frequency_cm-1": 185, "symmetry": "T2g", "relative_intensity": null, "raman_active": true, "kinetic_energy": "F 100%", "motion": "bends RuF₆ groups"}, {"frequency_cm-1": 267, "symmetry": "T1u", "relative_intensity": 2, "raman_active": false, "kinetic_energy": "F 46%, Ru 42%", "motion": "bends RuF₆ groups"}, {"frequency_cm-1": 483, "symmetry": "T1u", "relative_intensity": 100, "raman_active": false, "kinetic_energy": "F 75%, Ru 25%", "motion": "stretches Ru–F antisymmetrically"}, {"frequency_cm-1": 522, "symmetry": "Eg", "relative_intensity": null, "raman_active": true, "kinetic_energy": "F 100%", "motion": "stretches Ru–F antisymmetrically"}, {"frequency_cm-1": 622, "symmetry": "A1g", "relative_intensity": null, "raman_active": true, "kinetic_energy": "F 100%", "motion": "stretches Ru–F symmetrically"}]}, "structure": {"cell": {"a": 8.636}, "sites": [["La", "4a", 0, 0, 0], ["Ru", "4b", 0.5, 0.5, 0.5], ["F", "24e", 0.2693, 0, 0]], "relaxed_in": "r²SCAN", "starting_structure": "a calculated one from the Alexandria database"}, "ground_state": {"method": "r²SCAN", "program": "dft", "energy_above_hull_meV_per_atom": 116, "magnetic_order": "antiferromagnetic"}, "notes_on_the_results": {"notes": ["The Born charges, as means over directions and each element's atoms, are 4.39 for La, 3.21 for Ru and −1.27 for F. A line's dipole needn't follow from the mean Born charges, since their principal values run from −2.85 to −0.48 for F. A flat surface's strongest phonon polariton, at which the permittivity is −1, lies at 577 cm⁻¹.", "The lowest vibration at Γ, at 21i cm⁻¹, is too near zero to tell whether the crystal would distort.", "The remaining notes are on the crystal's structure and ground state.", "A distortion to a lower symmetry shifts atoms by up to 0.03 Å, which is averaged out in the structure that is given.", "Without a U, the gap in r²SCAN of a compound with moments on an open d shell can be several times too narrow.", "The ground state leaves out spin–orbit coupling, which is strong on Ru, and can change or remove the moments, and with them the order and any gap."]}, "run_times": {"this_property": ["r²SCAN finite-difference Γ-point phonons with their ground state (16 atoms, 72 k-points, spin-polarised): 8.2 min on 16 vCPUs (Intel Xeon).", "r²SCAN single point with Berry-phase polarisation, 14 runs (16 atoms, 180 k-points, spin-polarised): 11 s to 1.8 min each on 16 vCPUs (Intel Xeon), summing to 10 min.", "HSE06 single point (16 atoms, 32 k-points, spin-polarised): 21 s on 16 vCPUs (AMD EPYC).", "HSE06 DFPT permittivity and Born charges with their ground state (16 atoms, 32 k-points, further k-points of its own for the field's response, spin-polarised): 7.0 min on 32 vCPUs (Intel Xeon).", "Together these used 8.8 vCPU-hours."]}}